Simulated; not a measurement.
{"formula": "Ni3Pt2", "space_group": "R-3m", "property": "magnetic moments under pressure", "method": {"name": "r²SCAN, from cells of slightly less and more volume with the shape and atoms relaxed, at 0 K", "program": "dft", "known_error": "In our tests of r²SCAN on three strongly magnetic metals, the net moment's fall with pressure was within 12% of the measured one in two of them, but three times too small in YFe₂, and in 29 crystals whose d ln m/d ln V was 1 or more, another meta-GGA found no magnetic order in half, and typically differed by a factor of two in the rest."}, "notes": ["The values leave out spin–orbit coupling.", "The remaining notes are on the crystal's structure and ground state.", "r²SCAN can give a metal moments that are too large, or that the real one lacks, and can choose the wrong order."], "caution": "The crystal's structure or ground state is in some doubt; see the notes after the results.", "values": {"log_moment_slope_with_log_volume": 0.81, "hydrostatic_bulk_modulus_GPa": 220}, "structure": {"cell": {"a": 2.67, "c": 31.325}, "sites": [["Ni", "3a", 0, 0, 0], ["Ni", "6c", 0, 0, 0.1967], ["Pt", "6c", 0, 0, 0.4012]], "relaxed_in": "r²SCAN", "starting_structure": "a calculated one from the Alexandria database"}, "ground_state": {"method": "r²SCAN", "program": "dft", "energy_above_hull_meV_per_atom": 64, "magnetic_order": "ferromagnetic"}, "notes_on_the_results": {"notes": ["With 2% less and more volume (steps of 0.02 in ln V), and the shape and atoms relaxed, in the same magnetic order, the pressure changes by +4.63 and −4.19 GPa, which is a bulk modulus of 220 GPa. Each 1% of volume changes a by 0.32% and c by 0.37%.", "The integral of the spin density's size, which is 0.73 μB per atom, changes by −1.64% when squeezed and by +1.60% when stretched, so d ln m/d ln V is 0.81. The net moment changes by −0.044 and +0.043 μB per formula unit.", "The remaining notes are on the crystal's structure and ground state.", "Another structure of this formula, one from Alexandria in space group P-1, lies 26 meV per atom below the crystal.", "Spin–orbit coupling takes the ground state's density of states at the Fermi level from 0.70 to 1.01 per eV per atom. So large a change may come from a sharp peak, and is then unreliable."]}, "run_times": {"this_property": ["r²SCAN relaxation in a fixed cell, 5 runs (5 atoms, 1,600 k-points, spin-polarised): from 20 s (1 step) to 33 s (3 steps) on 16 vCPUs (AMD EPYC), summing to 2.1 min."]}}